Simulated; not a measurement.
{"formula": "Ba5Pd2", "space_group": "C2/c", "property": "plasma frequency and Fermi velocity", "method": {"name": "r²SCAN", "program": "The DFT code and BoltzTraP2 26.3.1", "known_error": "In our tests on 28 metals, its plasma frequencies missed the measured ones by 13% in the median and were mostly too high, most of all in the magnets Fe and FeSn, at 1.7 and 2.6 times the measured."}, "notes": ["BoltzTraP2 interpolated the bands from 6043 irreducible k-points. The sums over the Fermi surface are at 300 K, without spin–orbit coupling. The plasma frequency is Drude's, unscreened. All electrons are taken to have one mean free path λ, which isn't calculated. Correlations that make electrons heavier are left out."], "values": {"plasma_frequency_eV": 1.31, "rms_fermi_velocity_1e5_m_per_s": 2.17, "resistivity_times_mean_free_path_1e-16_ohm_m2": 67.4, "lowest_plasma_frequency_eV": 1.2, "highest_plasma_frequency_eV": 1.38, "resistivity_times_mean_free_path_along_best_axis_1e-16_ohm_m2": 62.1, "resistivity_times_mean_free_path_along_worst_axis_1e-16_ohm_m2": 78.2}, "structure": {"cell": {"a": 19.011, "b": 7.575, "c": 8.4, "beta": 96.16}, "sites": [["Ba", "4e", 0, 0.0621, 0.25], ["Ba", "8f", 0.0936, 0.4131, 0.9081], ["Ba", "8f", 0.21, 0.07, 0.324], ["Pd", "8f", 0.1118, 0.2087, 0.5834]], "relaxed_in": "r²SCAN", "starting_structure": "a calculated one, made by putting other elements into a structure from the Materials Project or the Crystallography Open Database and relaxing it with the learned potential PET-OMat"}, "ground_state": {"method": "r²SCAN", "program": "dft", "energy_above_hull_meV_per_atom": 30, "magnetic_order": "none"}, "notes_on_the_results": {"notes": ["The plasma frequency is 1.38 eV along b, 1.36 at 11° from [101] and 1.20 at 30° from c, with a root mean square of 1.31. On their own k-mesh, these sums have 0.60 states per eV and atom at the Fermi level.", "The resistivity times λ is 62.1 × 10⁻¹⁶ Ω m² along b, 63.9 at 20° from [101] and 78.2 at 23° from [10−1], with a harmonic mean of 67.4."]}, "run_times": {"this_property": ["r²SCAN single point with band energies, 17 runs (14 atoms, 100 k-points): from 19 s (bands at 37 k-points) to 1.8 min (bands at 1,037 k-points) on 16 vCPUs (AMD EPYC), summing to 21 min.", "BoltzTraP2, band interpolation and Boltzmann transport, 5 runs (14 atoms, 9 bands): from 2 s (268 irreducible k-points) to 24 s (2,074 irreducible k-points) on 4 vCPUs (AMD EPYC), summing to 36 s.", "BoltzTraP2, band interpolation and Boltzmann transport (14 atoms, 9 bands, 6,043 irreducible k-points): 90 s on 32 vCPUs (AMD EPYC).", "Together these used 6.3 vCPU-hours."]}}